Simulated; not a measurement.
{"property": "binding energies and charge levels of a defect pair", "host": "wurtzite GaN", "formula": "GaN", "space_group": "P6_3mc", "defect": "F on a site of N next to Sn on a site of Ga", "symbol": "F_N–Sn_Ga", "method": "The defects' values and the gaps are calculated by DFT, and not measured. The main ones are the hybrid HSE06's, with r²SCAN's beside them where those were obtained. The program is the DFT code, a plane-wave PAW code, at 420 eV, with one mean-value k-point in each supercell. In every functional the cell is held at r²SCAN's lattice, and the host's sites and the distances between them are r²SCAN's. At each charge r²SCAN relaxed many starts in the small cell (sites, bonds made or broken, spins and random moves), and the best of those in the main cell. HSE06 then relaxed the best few at the charges that might be stable, with further starts where a carrier might settle on one atom. Charged cells have Kumagai and Oba's correction (Phys. Rev. B 89, 195205), by our own code, with the static permittivity. Band edges are the perfect crystal's in the same functional, a hybrid's from a coarse mesh plus r²SCAN's change to a fine one, and they aren't shifted to the measured gap. As a check of the size, r²SCAN's lowest structures were relaxed again in the large cell. There is no spin–orbit coupling, dispersion term or vibrational energy. Each run's spin is collinear and fixed. Open shells with no net spin were tried only on dangling bonds in a covalent crystal, or where some moments had turned over by themselves. Holes on separate anions were mostly tried only with parallel spins, so their net spin is undecided.", "known_error": "Against 60 measured levels of pairs, most of them in Si and none a deep one in an oxide, this method's HSE06 missed by 0.09 eV on average and by at most 0.42, so close levels or spins may be in the wrong order, and 14 of the 60 came out metastable or at or beyond a band's edge. Against 18 measured binding energies HSE06 missed by 0.21 eV on average and by at most 0.74, nearly always binding too strongly. Other functionals' values weren't checked against measurements. Levels in wide-gap oxides and nitrides are probably less sure, since they move with the share of exact exchange. The large cell moved about 95% of r²SCAN's levels and bindings by 0.09 eV or less, though it tends to move a layered host's further. Searching 61 defects again, with three times the random moves, found a lower state in HSE06 for 5 of them, by 0.2 to 0.5 eV, and at 7 of 183 stable charges.", "definitions": "The two parts are nearest neighbours of their kinds of site, and an interstitial lies beside its partner or on an atom beside it. A binding energy is the separate parts' energy less the pair's, so it's positive where they attract. At a fixed charge the parts share it in the cheapest way that their counted states allow, which may leave a hole (h⁺) or an electron (e⁻) to the crystal. At a given Fermi level each has its own stable charge, and electrons come and go at that level. A neutral defect is the lowest of its neutral state and its charged ones with their carriers given to the crystal, at the band's edge or self-trapped. Each charge has the lowest sites, shape and spin that were found for it, so a level may join states on unlike sites. Levels are thermodynamic. Stable charges, structures and unlabelled values are HSE06's. A level at or just beyond an edge is of a localised state, and may lie inside the real gap, above all where HSE06's is too narrow. Another functional's values are for the same charges, from its own valence band, and may lie outside its own gap. They're left out where no such state was obtained in it, or its lowest isn't counted. A state isn't counted if a carrier has over 30% of its weight spread on the far half of the atoms, so shallow, hydrogen-like levels are missing, and such a donor or acceptor shows as charged across the gap. Nor is one in which the host breaks down at an extreme charge, by joining its anions with more holes than the parts bring or by further atoms leaving their sites, though most that have a milder charge's shape do count, as do most pairs with v_O at +2. Such states weren't searched in full. A state's energy is its cell's less the perfect cell's, with its electrons exchanged at the valence band's top and no reservoir for its atoms. Its nearest atoms are in Å from its middle. An atom's moment is the spin in its share of the cell, which can be a neighbour's dangling bond's. A small v is a vacancy.", "notes_with_values_in_HSE06_unless_they_name_another_method": [], "band_gap_eV": {"HSE06": 3.2, "r2SCAN": 2.35}, "binding_energies": {"at_fixed_charge": [{"reaction": "F_N(+2) + Sn_Ga(+1) → F_N–Sn_Ga(+3)", "binding_eV": {"HSE06": -1.39, "r2SCAN": -1.34, "r2SCAN_in_the_large_cell": -1.32}}, {"reaction": "F_N(0) + Sn_Ga(+1) → F_N–Sn_Ga(+1)", "binding_eV": {"HSE06": 1.49, "r2SCAN": 1.48, "r2SCAN_in_the_large_cell": 1.49}}], "by_fermi_level_in_HSE06": [{"fermi_level": "the valence band's top", "reaction": "F_N(+2) + Sn_Ga(+1) → F_N–Sn_Ga(+3)", "binding_eV": {"HSE06": -1.39}}, {"fermi_level": "mid-gap", "reaction": "F_N(+2) + Sn_Ga(+1) + 2 e⁻ → F_N–Sn_Ga(+1)", "binding_eV": {"HSE06": -0.68}}, {"fermi_level": "the conduction band's bottom", "reaction": "F_N(0) + Sn_Ga(+1) → F_N–Sn_Ga(+1)", "binding_eV": {"HSE06": 1.49}}], "between_neutral_defects_in_HSE06": {"binding_eV": {"HSE06": 1.49}, "with_their_carriers_in_the_crystal": ["F_N–Sn_Ga(+1)", "Sn_Ga(+1)"]}, "further_apart_in_r2SCAN": {"charge": 3, "about": "Some pairings beyond nearest neighbours, on the nearest pair's kinds of site, each relaxed once at its spin, with no search. A negative energy means that it's bound more strongly.", "pairings": [{"sites_apart_Å": 3.23, "energy_above_the_nearest_pair_eV": {"r2SCAN": -0.54}}, {"sites_apart_Å": 3.73, "energy_above_the_nearest_pair_eV": {"r2SCAN": -0.62}}, {"sites_apart_Å": 3.74, "energy_above_the_nearest_pair_eV": {"r2SCAN": -0.62}}, {"sites_apart_Å": 4.54, "energy_above_the_nearest_pair_eV": {"r2SCAN": -0.7}}, {"sites_apart_Å": 4.54, "energy_above_the_nearest_pair_eV": {"r2SCAN": -0.69}}]}}, "stable_charges_in_HSE06": [3, 1], "charge_transition_levels": [{"transition": "(+3/+1)", "above_valence_band_eV": {"HSE06": 1.24, "r2SCAN": 0.68, "r2SCAN_in_the_large_cell": 0.69}, "below_conduction_band_in_HSE06_eV": 1.95}], "levels_of_metastable_charges_between": [{"transition": "(+3/+2)", "above_valence_band_eV": {"HSE06": 1.34, "r2SCAN": 0.73}, "below_conduction_band_in_HSE06_eV": 1.86}, {"transition": "(+2/+1)", "above_valence_band_eV": {"HSE06": 1.15, "r2SCAN": 0.63}, "below_conduction_band_in_HSE06_eV": 2.05}], "parts_alone": {"F_N": {"stable_charges_in_HSE06": [2, 0], "charge_transition_levels": [{"transition": "(+2/0)", "above_valence_band_eV": {"HSE06": 2.68, "r2SCAN": 2.09, "r2SCAN_in_the_large_cell": 2.09}, "below_conduction_band_in_HSE06_eV": 0.51}], "levels_of_metastable_charges_between": [{"transition": "(+2/+1)", "above_valence_band_eV": {"HSE06": 2.89, "r2SCAN": 2.27, "r2SCAN_in_the_large_cell": 2.28}, "below_conduction_band_in_HSE06_eV": 0.31}, {"transition": "(+1/0)", "above_valence_band_eV": {"HSE06": 2.48, "r2SCAN": 1.91, "r2SCAN_in_the_large_cell": 1.91}, "below_conduction_band_in_HSE06_eV": 0.72}]}, "Sn_Ga": {"stable_charges_in_HSE06": [1], "charge_transition_levels": []}}, "states": [{"method": "HSE06", "charge": 3, "stable_for_fermi_levels_eV": [0.0, 1.24], "net_spin_μB": 0, "structure": "One F lies on a 4-fold site of N, with 1 Sn at 2.21 Å and 3 Ga at 2.27 to 2.28 Å. One Sn lies 0.30 Å from a 4-fold site of Ga, with 3 N at 1.99 Å and 1 F at 2.21 Å. Those two atoms are 2.21 Å apart.", "energy_eV": {"HSE06": -2669.704}, "of_which_Kumagai_Oba_correction_eV": 1.689, "nearest_atoms": ["F 0.00 0.00 1.10", "Sn 0.00 0.00 -1.10", "N 1.70 0.98 -1.46", "N 0.00 -1.96 -1.46", "N -1.70 0.98 -1.46", "Ga 0.00 -2.13 1.89", "Ga 1.85 1.07 1.89", "Ga -1.85 1.07 1.89"], "next_state_found": {"method": "HSE06", "higher_by_eV": {"HSE06": 0.04}, "net_spin_μB": 0, "structure": "One F lies on a 4-fold site of N, with 1 Sn at 2.14 Å and 3 Ga at 2.26 to 2.38 Å. One Sn lies on a 4-fold site of Ga, with 3 N at 1.99 to 2.00 Å and 1 F at 2.14 Å. Those two atoms are 2.14 Å apart."}}, {"method": "HSE06", "charge": 2, "stable_for_fermi_levels_eV": null, "net_spin_μB": 1, "structure": "One F lies 0.62 Å from a 4-fold site of N, with 3 Ga at 2.09 to 2.13 Å and 1 Sn at 2.57 Å. One Sn lies on a 4-fold site of Ga, with 3 N at 2.05 to 2.06 Å and 1 F at 2.57 Å. Those two atoms are 2.57 Å apart. Its largest moments, in μB, are 0.38 on Sn, 0.13 on F, 0.11 on N and 0.10 on N.", "energy_eV": {"HSE06": -2668.368}, "of_which_Kumagai_Oba_correction_eV": 0.81}, {"method": "HSE06", "charge": 1, "stable_for_fermi_levels_eV": [1.24, 3.2], "net_spin_μB": 0, "structure": "One F lies between the sites, with 3 Ga at 2.01 to 2.08 Å and 2 N at 2.56 to 2.57 Å. One Sn lies on a 4-fold site of Ga, with 3 N at 2.12 Å. Those two atoms are 2.76 Å apart.", "energy_eV": {"HSE06": -2667.217}, "of_which_Kumagai_Oba_correction_eV": 0.245, "nearest_atoms": ["F 0.00 1.27 -0.53", "Sn 0.00 -1.27 0.53", "Ga 0.00 0.41 -2.35", "Ga -1.74 1.41 0.60", "Ga 1.74 1.40 0.60", "N 1.65 -2.45 -0.10", "N -1.65 -2.44 -0.10", "N 0.00 -1.51 2.63", "N -1.64 3.20 -0.08", "N 1.64 3.19 -0.07"], "next_state_found": {"method": "HSE06", "higher_by_eV": {"HSE06": 0.32}, "net_spin_μB": 0, "structure": "One F lies 0.86 Å from a 4-fold site of N, with 4 Ga at 2.05 to 2.37 Å and 3 N at 2.60 to 2.61 Å. One Sn lies on a 4-fold site of Ga, with 3 N at 2.12 Å and 1 F at 2.67 Å. Those two atoms are 2.67 Å apart."}}, {"method": "HSE06", "charge": 0, "stable_for_fermi_levels_eV": null, "net_spin_μB": 1, "structure": "One F lies between the sites, with 3 Ga at 1.90 to 2.19 Å. One Sn lies 0.35 Å from a 4-fold site of Ga, with 3 N at 2.11 to 2.18 Å. A 4-fold site of N is empty, 1.19 Å from the F and 1.62 Å from the Sn. Those two atoms are 2.80 Å apart. Its largest moments, in μB, are 0.17 on Ga, 0.16 on Sn and 0.15 on Ga.", "energy_eV": {"HSE06": -2663.665}, "of_which_Kumagai_Oba_correction_eV": 0}, {"method": "HSE06", "charge": -1, "stable_for_fermi_levels_eV": null, "net_spin_μB": 0, "structure": "One F lies between the sites, with 3 Ga at 1.86 to 2.28 Å. One Sn lies 0.50 Å from a 4-fold site of Ga, with 3 N at 2.13 to 2.26 Å and 2 Ga at 2.70 to 2.71 Å. A 4-fold site of N is empty, 1.36 Å from the F and 1.49 Å from the Sn. Those two atoms are 2.83 Å apart.", "energy_eV": {"HSE06": -2660.064}, "of_which_Kumagai_Oba_correction_eV": 0.079}], "search": {"charges_tried": [-1, 0, 1, 2, 3, 4, 5], "r2SCAN_relaxations_in_the_small_cell": 296, "r2SCAN_relaxations_in_the_main_cell": 33, "HSE06_relaxations": 13}, "host_crystal": {"lattice": "relaxed in r²SCAN", "primitive_cell_Å": ["3.1830 0.0000 0.0000", "-1.5915 2.7566 0.0000", "0.0000 0.0000 5.1833"], "atoms_Å": ["Ga 0.0000 1.8377 0.0001", "Ga 1.5915 0.9189 2.5917", "N 0.0000 1.8377 1.9530", "N 1.5915 0.9189 4.5447"], "static_permittivity_in_r2SCAN_xx_yy_zz": [9.6, 9.6, 10.6], "supercells": {"small": {"atoms": 72, "nearest_image_Å": 9.9}, "main": {"atoms": 156, "nearest_image_Å": 12.6, "matrix": [[3, -1, 1], [-2, -3, 2], [1, -2, -2]], "k_point": [0.23, 0.27, 0.25]}, "large": {"atoms": 312, "nearest_image_Å": 16.4}}}, "run_times": ["search of many r²SCAN relaxations, four at a time, in the small cell, 11 runs (72 atoms): 393 to 1,578 s each on 16 vCPUs (AMD EPYC, Intel Xeon).", "r²SCAN relaxation, in the main cell, 40 runs: 49 to 208 s each on 8 vCPUs (AMD EPYC, Intel Xeon).", "HSE06 band edges, in the primitive cell (4 atoms): 11 s on 32 vCPUs (AMD EPYC).", "r²SCAN band edges, in the primitive cell, 2 runs (4 atoms): 6 to 9 s each on 32 vCPUs (AMD EPYC).", "HSE06 relaxation, in the main cell, 14 runs: 6 to 13 s each on one H100.", "r²SCAN relaxation, in the large cell: 58 s on 32 vCPUs (AMD EPYC).", "r²SCAN relaxation, in the large cell, 2 runs: 6 s each on one H100."]}